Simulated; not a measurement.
{"formula": "LaMn2Al9", "space_group": "P6/mmm", "property": "altermagnetism and spin splitting", "method": {"name": "r²SCAN", "program": "dft", "known_error": "Its classing of a given order agreed with a second analysis for all 137 antiferromagnets in our tests, so it is as sure as the calculated order and structure."}, "notes": ["The remaining notes are on the crystal's structure and ground state.", "r²SCAN can give a metal moments that are too large, or that the real one lacks, and can choose the wrong order."], "values": {"is_altermagnet": false, "largest_spin_moment_within_a_sphere_μB": 1.71}, "structure": {"cell": {"a": 8.023, "c": 3.846}, "sites": [["La", "1a", 0, 0, 0], ["Mn", "2c", "1/3", "2/3", 0], ["Al", "3f", 0.5, 0, 0], ["Al", "6m", 0.2109, 0.4218, 0.5]], "relaxed_in": "r²SCAN", "starting_structure": "a calculated one from the Alexandria database"}, "ground_state": {"method": "r²SCAN", "program": "dft", "energy_above_hull_meV_per_atom": 79, "magnetic_order": "antiferromagnetic"}, "notes_on_the_results": {"notes": ["In the calculated order, spins are parallel out to 3.85 Å, and opposed in all of the Mn–Mn pairs at 4.63 Å and in all at 6.02 Å. The real crystal's pattern can be another.", "It isn't an altermagnet, since an inversion takes one spin's atoms to the other's, which makes the two spins' bands the same at every k-point. None of the orders that were searched is one."]}}